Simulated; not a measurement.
{"formula": "FeIr2Zn", "space_group": "P4/mmm", "property": "relaxed structure and formation energy", "method": {"name": "r²SCAN", "program": "our DFT code", "known_error": "On magnetic metals in our tests, it missed measured formation enthalpies by 0.08 eV per atom and volumes by 2% on average. Its competing phases and elements may have used any of our builds. Put on one zero, their energies agreed within 0.13 meV per atom in nine of ten, but about one magnetic run in fifty ended in another state."}, "notes": ["A learned potential took the relaxation's first steps, and DFT finished it. No distortion of lower symmetry was looked for, except any that an order of spins or orbitals brings, so the crystal may be unstable against one.", "The values with spin–orbit coupling rest on a further run, with no atom moved and the spins started along c. All the others leave it out. In our tests on six compounds, our DFT code and VASP differed by 0.01 eV per atom on average in the coupling's effect on the formation energy.", "The hull is built from a list of measured and predicted phases of these elements, in the same method. Most of those were relaxed by a learned potential and then loosely by DFT, which in a few left the potential's cell as it was.", "In our tests the cohesive energies of 22 transition metals missed by 0.4 eV per atom on average, and a compound carries its elements' errors in proportion.", "The states at the Fermi level are averaged over about 0.1 eV.", "The formation energy is relative to ferromagnetic bcc Fe, fcc Ir and hcp Zn.", "r²SCAN puts the magnetic metals Cr, Fe and Co too low in energy beside many of their compounds, so one that has been made can seem unstable, most of all where that element is among its competing phases. In our tests, the formation energies of CoSb, Co₂P, Zr₂Co, HfCo₂, FeGe, FeSi and Cr₃Si lay about 0.1 to 0.2 eV per atom above measured ones, but those of Pt's alloys with Cr or Fe (CrPt₃, FePt, FePt₃ and Fe₃Pt) lay about as far below.", "r²SCAN can give a metal moments that are too large, or that the real one lacks, and can choose the wrong order."], "caution": "Some of these results are doubtful; see the notes after them.", "values": {"formation_energy_eV_per_atom": -0.232, "energy_above_hull_meV_per_atom": 10, "cohesive_energy_eV_per_atom": 5.33, "band_gap_eV": 0.0, "states_at_fermi_level_per_eV_per_atom": 0.25, "unenhanced_sommerfeld_coefficient_mJ_per_K2_per_mol_of_atoms": 0.59, "density_g_per_cm3": 15.53, "volume_Å3_per_atom": 13.51, "magnetic_order": "ferromagnetic", "kind_of_order_is_decided_in_this_method": true, "net_moment_μB_per_formula_unit": 4.44, "formation_energy_with_spin_orbit_eV_per_atom": -0.214, "band_gap_with_spin_orbit_eV": 0.0, "states_at_fermi_level_with_spin_orbit_per_eV_per_atom": 0.28, "dimensions_of_bonding": 3, "is_polar": false, "nearest_neighbours_Å": {"Fe–Ir": 2.58, "Ir–Zn": 2.61}, "neighbours": {"Fe": "8 Ir at 2.58 Å, 2 Zn at 2.98 Å and 4 Fe at 3.01 Å", "Ir": "4 Fe at 2.58 Å, 4 Zn at 2.61 Å and 6 Ir (1 at 2.93, 4 at 3.01 and 1 at 3.04 Å)", "Zn": "8 Ir at 2.61 Å, 2 Fe at 2.98 Å and 4 Zn at 3.01 Å"}, "lowest_mixture_of_other_formulas": [{"formula": "FeIr", "space_group": "Pm-3m", "share_of_atoms": 0.5, "formation_energy_eV_per_atom": -0.2, "structure_is_by_analogy": true}, {"formula": "IrZn", "space_group": "C2/m", "share_of_atoms": 0.5, "formation_energy_eV_per_atom": -0.24, "structure_is_from": "OQMD"}], "energy_above_that_mixture_meV_per_atom": -12}, "structure": {"cell": {"a": 3.01, "c": 5.965}, "sites": [["Fe", "1a", 0, 0, 0], ["Ir", "2h", 0.5, 0.5, 0.2454], ["Zn", "1b", 0, 0, 0.5]], "relaxed_in": "r²SCAN", "before_relaxation": {"source": "a calculated one from the Alexandria database", "space_group": "P4/mmm", "cell": {"a": 2.743, "c": 7.24}, "sites": [["Fe", "1a", 0, 0, 0], ["Ir", "2h", 0.5, 0.5, 0.2344], ["Zn", "1b", 0, 0, 0.5]]}}, "notes_on_the_results": {"notes": ["The crystal's relaxation moved far from the starting structure.", "The crystal lies 10 meV per atom above another structure of this formula, one built by analogy with a form of FeRh₂Zn, in space group Fm-3m. That structure has a formation energy of −0.242 eV per atom and 13.5 Å³ per atom, and is listed with 4 atoms in its primitive cell. On its own mesh of k-points, that structure's gap is zero in r²SCAN."]}, "run_times": {"relaxation_and_ground_state": ["The learned potential PET-OMat, first guess at the structure, which DFT may not use (4 atoms): 6 s on 4 vCPUs (AMD EPYC).", "Our DFT code, r²SCAN single point, 18 runs: from 5 s (4 atoms, 196 k-points, spin-polarised) to 20 s (8 atoms, 768 k-points, spin-polarised) on 4 vCPUs (Intel Xeon), summing to 3.0 min.", "Our DFT code, r²SCAN single point, 2 runs (16 atoms, spin-polarised): 7 s (150 k-points, light settings) and 25 s (968 k-points) on 16 vCPUs (Intel Xeon).", "Our DFT code, r²SCAN relaxation, 2 runs (4 atoms, spin-polarised): 14 s (648 k-points, 4 steps) and 39 s (726 k-points, 10 steps) on 4 vCPUs (Intel Xeon).", "Our DFT code, r²SCAN relaxation, 4 runs (spin-polarised): from 5 s (8 atoms, 324 k-points, 5 steps) to 12 s (4 atoms, 3,872 k-points, 4 steps) on 16 vCPUs (Intel Xeon), summing to 36 s.", "Our DFT code, r²SCAN single point with band energies (4 atoms, 3,872 k-points, bands at 364 k-points, spin-polarised): 9 s on 16 vCPUs (Intel Xeon).", "Our DFT code, r²SCAN single point with density of states (4 atoms, 2,744 k-points, spin-polarised): 32 s on 4 vCPUs (Intel Xeon).", "Our DFT code, r²SCAN+SOC single point with density of states (4 atoms, 2,744 k-points): 22 s on 16 vCPUs (Intel Xeon).", "Together these used 44 vCPU-minutes."]}}